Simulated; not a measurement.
{"title": "A matched pair for the selective deposition of Si: Si₂H₆, with no inhibitor, on H-terminated Ge and on SiO₂", "precursor": "Si₂H₆ [disilane]", "series": ["Selective deposition: Si₂H₆ [disilane], with no inhibitor, on two surfaces. The first is each member in turn, and the second is amorphous SiO₂ with 4.1 OH per nm²", "Selective deposition: each precursor, with no inhibitor, on two surfaces. The first is Ge(100)-(2×1), with one H on each dimer atom, and the second is amorphous SiO₂ with 4.1 OH per nm²"], "method": "Plane-wave PAW DFT, on periodic slabs. Learned potentials quenched any glass and proposed the poses and paths, and r²SCAN+rVV10 refined the lowest, so it gives the structures, bond lengths and charges. The other functionals' energies are single points on those structures, with hybrids only where the slab has a gap. A lower pose or path may exist, and only a few sorts of first reaction were searched.", "known_errors": "Such calculations failed our test of whether they predict a measured selectivity. A kinetic rule, which we fixed beforehand, turned their energies into a call of growth on one surface, on the other, or with no selectivity. It was right for 22 of 50 published cases (44%), where always saying “no selectivity” is right for 25. Of the 25 selective cases it got 6 and had 3 backwards, and it called 9 of the other 25 selective. Where all the functionals agreed it was right for 19 of 38. On 24 further cases it got 11, as does that same guess. This tests the slabs, the energies and that rule together, and says nothing of any one energy's accuracy. The simpler comparisons of rates that are given here weren't tested themselves, and neither they nor the methods' agreement should be read as a forecast of whether or where a film grows. Each surface is one small, ideal patch, which is taken to stay as it is. A rate is that of the most reactive site that was found, however scarce, so a face with few such sites can seem as reactive as one with many. Steps, grain boundaries, dirt, later reactions, the precursor's decomposition in the gas and the growth of nuclei are left out, so a ratio of first steps' rates isn't a film's selectivity. This method's transition states missed our check against measurements: r²SCAN+rVV10 put 18 of 19, mostly of small molecules on silicon and metals, lower against the gas than experiments do, and was off by 0.38 eV on average (76% of their mean size, or 3.7 decades in a rate at 250 °C), and rev-vdW-DF2 by 0.30 eV (59%). A second check judged r²SCAN+rVV10's mean errors by pass marks that we fixed beforehand. Its measurements are mostly of small molecules, and its desorptions mostly of weakly bound ones, near 200 K. The 55 free-energy barriers to desorption from metals were 22% off, mostly too high, which passes, but is no better than guessing one value for all (rev-vdW-DF2 was 30% off, mostly too low, and misses). Without Au and Ag r²SCAN+rVV10's error is 32%, which would miss. The 31 on bare oxides and graphite were 18% off, which passes (rev-vdW-DF2 was 29% off, and misses). The 20 prefactors of desorption were 1.5 decades off, mostly too high, which only just passes, but is no better than guessing one value for all. The 16 free-energy barriers to a first reaction on metals were 26% off, mostly too low, which misses (rev-vdW-DF2 was 26% off, mostly too low, and misses). The 14 free-energy barriers to a layer's decomposition on metals were 51% off, mostly too high, which misses, and is no better than guessing one value for all (rev-vdW-DF2 was 50% off, and misses). The worst was four times too high, in a perfect layer that left its fragments no free site, and 3 more layers gave no value. The 10 chances that a precursor reacts at a collision were 4.2 decades off, too high in 8, which misses, and is no better than guessing one value for all (rev-vdW-DF2 was 4.0 decades off, too high in 8, and misses). About half of those references are our estimates from the dose that saturates a face, whereas the calculation is for its best site. The 12 chances that H₂ or CH₄ reacts at a collision with a metal were 1.6 decades off, too high in 12, which passes (rev-vdW-DF2 was 1.0 decades off, too high in 10, and passes). The 43 full layers' densities were 27% off, which misses. On metals the outcome was right for 42 of 43 molecules that react on heating, and 18 of 27 that leave whole, which misses. Another 5 of its slowest cases hadn't ended. No rate was checked for a precursor of Mo, Ru or Hf, on a native oxide, or for any precursor on a layer. Our H-terminated Ge(100) is taken to keep all its H, but a dimer's loss of H₂ costs only 1.3 eV on average in r²SCAN+rVV10. So a hot face has some bare dimers, whose reactions are left out, and can outweigh those that are given. The SiO₂ slab isn't in its lowest form. The values here count from the slab as it was prepared, unless they say otherwise.", "definitions": "Energies are electronic ones, in eV, with no zero-point term. A binding energy, a top and a reaction energy count from the surface and the molecule apart, and are negative where they lie lower. A reaction's top is its highest saddle, or what stands in for one, and its products may lie higher still. Its barrier is that top above the whole molecule's bound state, as it's given. No barrier was searched between that state and the gas or a path's start, so the desorption barrier is taken as the binding's size. A reaction's values are those of the site where its path was followed, and its product may lie lower at another. A table of the fastest reaction's rates takes each method's own fastest at each temperature. A star marks what is bound to the surface, and ·H a molecule or ligand that has taken up a hydrogen.", "rates": {"about": "Rates are by transition-state theory, from each named method's energies on r²SCAN+rVV10's structures, with a value for each temperature. The spread is the range of the methods' logarithms. rev-vdW-DF2 and optB88-vdW are close kin, so their agreement shows little. Gases are ideal, with their translation, rigid rotation, symmetry number and spin. Calculated vibrations are r²SCAN+rVV10's harmonic ones, of the whole molecule and of the surface's light atoms that it engages. A small imaginary one counts as real, and any under 50 cm⁻¹ is raised to that. Estimated vibrations come from a rule of ours, which turns a gas's rigid motions into soft vibrations and is fitted to calculated ones, so their prefactors are only typical ones. On 919 calculated states, most of them outside that fit, it misses the free energy's thermal part by 12% on average (about 13-fold in a rate at 280 °C), and by far more with bulky ligands, so it's shifted to match a like calculated state where there is one. Every site is taken to cover 0.2 nm², to match the calculated one, to ignore its neighbours and to trap each molecule that strikes it while it's empty. Desorption follows from that by detailed balance. “At once” marks a constant over kT/h, about 10¹³ s⁻¹, where this theory fails and no spread is given. A reaction's rate is how fast an unreacted site is converted for good, if that were its only reaction. A product can fall back until its by-product leaves, or until a further step uses it up, which is assumed to take a second. Only the time that a site spends unreacted is counted, so a rate can exceed that step's. The rate includes the wait for a molecule, so it can't exceed the collisions, and methods that all reach that limit may still differ on the barrier. Tunnelling, other conformers and a weakly bound molecule's free gliding are left out, so the spread isn't the whole error. These are single steps on an ideal face, and not rates of growth.", "celsius": [400, 500, 600], "pressures_Pa": {"precursor": 10}}, "surfaces": {"H-terminated Ge": {"is": "Ge(100)-(2×1), with one H on each dimer atom", "slab's_band_edges_from_the_vacuum_eV": {"r²SCAN+rVV10": {"highest_filled": -4.93, "lowest_empty": -3.54}, "HSE06-D3(BJ)": {"highest_filled": -5.11, "lowest_empty": -3.32}}}, "SiO₂": {"is": "amorphous SiO₂ with 4.1 OH per nm²", "note": "This is one patch of 1.5 nm² of one glass, whose sites differ from each other and from other patches'. It has strained small rings, and hollows about 5 Å deep.", "slab's_band_edges_from_the_vacuum_eV": {"r²SCAN+rVV10": {"highest_filled": -8.15, "lowest_empty": -1.93}, "HSE06-D3(BJ)": {"highest_filled": -9.09, "lowest_empty": -1.75}}}}, "precursor_on_the_clean_surfaces": {"H-terminated Ge": {"cell": "1.28 nm², 80 atoms before the gas, 2×2 k-points and 510 eV", "whole_molecule": {"held_by": "no bond or hydrogen bond, going by distances", "shortest_distances_Å": {"its Si to the face's H": 2.84}, "binding_energy_eV": {"r²SCAN+rVV10": -0.37, "rev-vdW-DF2": -0.34, "optB88-vdW": -0.46, "HSE06-D3(BJ)": -0.56, "ωB97M-V": -0.51, "spread": "0.22 eV (59%)"}, "vibrations": "calculated", "desorption": {"log10_rate_constant_per_second": {"r²SCAN+rVV10": ["at once", "at once", "at once"], "rev-vdW-DF2": ["at once", "at once", "at once"], "optB88-vdW": [12.9, 13.2, "at once"], "HSE06-D3(BJ)": [12.1, 12.5, 12.8], "ωB97M-V": [12.5, 12.8, 13.1]}}}, "fastest_reaction_by_r²SCAN+rVV10_at_500_C": {"equation": "Ge–H* + Si₂H₆ → Ge–SiH₂(SiH₃)* + H₂", "sort": "exchange of its H with the face's Ge–H", "lengths_at_its_top_Å": {"Ge–H, parting": 2.27, "Si–H, parting": 2.0, "H–H, forming": 0.81, "Si–Ge, forming": 3.84}, "barrier_eV": {"r²SCAN+rVV10": 1.83, "rev-vdW-DF2": 1.51, "optB88-vdW": 1.55, "HSE06-D3(BJ)": 1.88, "ωB97M-V": 2.29, "spread": "0.78 eV (43%)"}, "top_eV": {"r²SCAN+rVV10": 1.46, "rev-vdW-DF2": 1.16, "optB88-vdW": 1.09, "HSE06-D3(BJ)": 1.32, "ωB97M-V": 1.78, "spread": "0.69 eV (47%)"}, "reaction_energy_with_the_by_product_in_the_gas_eV": {"r²SCAN+rVV10": -0.43, "rev-vdW-DF2": -0.47, "optB88-vdW": -0.54, "HSE06-D3(BJ)": -0.59, "ωB97M-V": -0.4, "spread": "0.19 eV (44%)"}, "desorption_barrier_of_the_by_product_eV": {"r²SCAN+rVV10": 0.04, "rev-vdW-DF2": 0.04, "optB88-vdW": 0.06, "HSE06-D3(BJ)": 0.07, "ωB97M-V": 0.07, "spread": "0.03 eV"}, "vibrations": "calculated", "log10_prefactor_per_second_at_500_C": 13.2}, "log10_rate_of_the_fastest_reaction_per_site_per_second": {"r²SCAN+rVV10": [-9.6, -8.0, -6.8], "rev-vdW-DF2": [-7.4, -6.1, -5.2], "optB88-vdW": [-6.8, -5.6, -4.7], "HSE06-D3(BJ)": [-8.5, -7.1, -6.0], "ωB97M-V": [-12.0, -10.2, -8.7], "spread": [5.2, 4.6, 4.0]}, "other_reactions": [{"equation": "Si₂H₆ → SiH₂(SiH₃)* + H*", "r²SCAN+rVV10": {"top_eV": 1.58, "reaction_energy_eV": -0.3}, "notes_on_the_results": {"doubts": ["At 500 °C its product mostly falls back."]}}, {"equation": "Ge–H* + Si₂H₆ → Ge–SiH₃* + SiH₄ (one of its paths)", "r²SCAN+rVV10": {"top_eV": 1.68, "reaction_energy_with_the_by_product_in_the_gas_eV": -0.42}}, {"equation": "Ge–H* + Si₂H₆ → Ge–SiH₃* + SiH₄ (one of its paths)", "r²SCAN+rVV10": {"top_eV": 1.73, "reaction_energy_with_the_by_product_in_the_gas_eV": -0.42}}, {"equation": "Si₂H₆ → SiH₃* + SiH₃*", "doubts": ["Some of these results are doubtful; see the notes after them."], "r²SCAN+rVV10": {"top_eV": 2.11, "reaction_energy_eV": 1.0}, "notes_on_the_results": {"doubts": ["At 500 °C its product mostly falls back.", "Another proposed path, which might be lower, came to nothing in DFT.", "Its reaction energy is that of a lower form of the product, to which no way was calculated."]}}]}, "SiO₂": {"cell": "1.45 nm², 101 atoms before the gas, 1×1 k-points and 540 eV", "whole_molecule": {"held_by": "1 dihydrogen bond between its H and the face's H", "shortest_distances_Å": {"its H to the face's H": 1.79}, "binding_energy_eV": {"r²SCAN+rVV10": -0.51, "rev-vdW-DF2": -0.51, "optB88-vdW": -0.71, "HSE06-D3(BJ)": -0.66, "ωB97M-V": -0.56, "spread": "0.20 eV (39%)"}, "vibrations": "calculated", "desorption": {"log10_prefactor_per_second_at_500_C": 14.9, "log10_rate_constant_per_second": {"r²SCAN+rVV10": [12.4, 12.7, 13.0], "rev-vdW-DF2": [12.3, 12.7, 12.9], "optB88-vdW": [10.9, 11.4, 11.8], "HSE06-D3(BJ)": [11.2, 11.7, 12.1], "ωB97M-V": [12.0, 12.4, 12.7], "spread": [1.5, 1.3, 1.2]}}}, "fastest_reaction_by_r²SCAN+rVV10_at_500_C": {"equation": "O–H* + Si₂H₆ → O–SiH₂(SiH₃)* + H₂", "sort": "exchange of its H with the face's O–H", "lengths_at_its_top_Å": {"O–H, parting": 1.17, "Si–H, parting": 1.73, "H–H, forming": 1.04, "Si–O, forming": 1.82}, "barrier_eV": {"r²SCAN+rVV10": 1.56, "rev-vdW-DF2": 1.55, "optB88-vdW": 1.6, "HSE06-D3(BJ)": 1.67, "ωB97M-V": 1.83, "spread": "0.28 eV (18%)"}, "top_eV": {"r²SCAN+rVV10": 1.05, "rev-vdW-DF2": 1.04, "optB88-vdW": 0.9, "HSE06-D3(BJ)": 1.01, "ωB97M-V": 1.27, "spread": "0.37 eV (35%)"}, "reaction_energy_with_the_by_product_in_the_gas_eV": {"r²SCAN+rVV10": -0.98, "rev-vdW-DF2": -0.98, "optB88-vdW": -1.22, "HSE06-D3(BJ)": -1.02, "ωB97M-V": -1.03, "spread": "0.24 eV (24%)"}, "desorption_barrier_of_the_by_product_eV": {"r²SCAN+rVV10": 0.04, "rev-vdW-DF2": 0.04, "optB88-vdW": 0.06, "HSE06-D3(BJ)": 0.06, "ωB97M-V": 0.05, "spread": "0.02 eV"}, "vibrations": "calculated", "log10_prefactor_per_second_at_500_C": 10.6}, "log10_rate_of_the_fastest_reaction_per_site_per_second": {"r²SCAN+rVV10": [-7.7, -6.7, -5.9], "rev-vdW-DF2": [-7.6, -6.6, -5.9], "optB88-vdW": [-6.5, -5.7, -5.0], "HSE06-D3(BJ)": [-7.4, -6.4, -5.7], "ωB97M-V": [-9.3, -8.1, -7.2], "spread": [2.8, 2.4, 2.2]}, "other_reactions": [{"equation": "O–H* + Si₂H₆ → O–SiH₃* + SiH₄", "doubts": ["Some of these results are doubtful; see the notes after them."], "r²SCAN+rVV10": {"top_eV": 1.33, "reaction_energy_with_the_by_product_in_the_gas_eV": -1.11}, "notes_on_the_results": {"doubts": ["Its saddle is DFT's version of a proposed path's top, and wasn't joined to the reactants and the product, so a higher one may lie on the way."]}}]}}, "comparison": {"about": "These are calculated steps on ideal slabs, and no forecast of whether or where a film grows, even where the methods agree. A rule that we built on such steps called 22 of 50 published cases of selective deposition rightly (44%), where always saying “no selectivity” gets 25. What follows comes from the same states as the rates above. The precursor's uptake is how often an empty site gains it for at least a second. Where the bound molecule stays that long, every collision is assumed to count, less any that a calculated saddle before that state turns back. Otherwise it's the collisions times the chance of its likeliest reaction that leaves its central atom there. It has a range where a product can fall back or carry that atom off, or where the whole molecule, if it ignored its neighbours, would fill most sites but leaves within a second, as the further step that uses that state up takes a second or no time. Where r²SCAN+rVV10 has a by-product leave within that second, its calculated exit is the further step, and gives no range.", "log10_of_the_precursor's_uptake_on_H-terminated Ge_over_that_on_SiO₂": {"r²SCAN+rVV10": [-1.9, -1.3, -0.9], "rev-vdW-DF2": [0.2, 0.5, 0.7], "optB88-vdW": [-0.3, 0.1, 0.3], "HSE06-D3(BJ)": [-1.1, -0.7, -0.3], "ωB97M-V": [-2.7, -2.0, -1.5], "spread": [2.9, 2.5, 2.2]}, "at_500_C": "By r²SCAN+rVV10, on H-terminated Ge the precursor is taken up by reacting (Ge–H* + Si₂H₆ → Ge–SiH₂(SiH₃)* + H₂), at about 10^-8 s⁻¹. On H-terminated Ge every H is taken to stay, but some may leave as H₂ at this temperature, and the uptake at the freed atoms, which is left out, could be far faster and so overturn any lead of the other face's. On SiO₂ the precursor is taken up by reacting (O–H* + Si₂H₆ → O–SiH₂(SiH₃)* + H₂), at about 10^-7 s⁻¹. Its calculated uptake is at least tenfold faster on SiO₂ by r²SCAN+rVV10 and ωB97M-V, but within tenfold on the two by rev-vdW-DF2, optB88-vdW and HSE06-D3(BJ). It's under 10^-4 s⁻¹ on both by all 5 methods."}, "run_times": {"about": "Measured hours of all the calculations that this pair draws on, most of which other records share. A card is a GPU.", "programs": ["dft", "dft", "PET-MAD-S 1.6.0", "simple-dftd3 1.7"], "r²SCAN+rVV10": {"core_hours": 396.7}, "rev-vdW-DF2": {"core_hours": 21.63}, "optB88-vdW": {"core_hours": 18.45}, "HSE06-D3(BJ)": {"core_hours": 110.39}, "ωB97M-V": {"core_hours": 375.84, "card_hours": 0.01}, "searches, and other runs": {"core_hours": 150.84, "card_hours": 0.22}}}